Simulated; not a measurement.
{"formula": "C12H16Cl2N4Ni", "space_group": "P2_1/c", "property": "relaxed structure and formation energy", "method": {"name": "r²SCAN+rVV10", "program": "dft", "known_error": "On molecular and organic crystals with hydrogen in our tests, none with a Hubbard U, it put 14 formation energies 0.1 eV per atom below their measured enthalpies, and made volumes 5% too small, on average. Its competing phases and elements may have used any of our builds. Put on one zero, their energies agreed within 0.13 meV per atom in nine of ten, but about one magnetic run in fifty ended in another state."}, "notes": ["The hull is built from a list of measured and predicted phases of these elements, in the same method. Most of those were relaxed by a learned potential and then loosely by DFT, which in a few left the potential's cell as it was.", "In our tests the cohesive energies of 22 transition metals missed by 0.4 eV per atom on average, and a compound carries its elements' errors in proportion.", "The formation energy leaves out zero-point energy, which matters with so much hydrogen, and in our tests those of compounds rich in N–H bonds lay 0.06 to 0.19 eV per atom below their measured enthalpies.", "The cohesive energy is relative to free atoms, and not to free molecules.", "An organic compound can lie far above the hull and still keep, since its bonds change only over high barriers.", "The groups are judged by their atoms' distances, and leave out bonds to metals.", "A label such as N1 counts that element's sites, in the structure's order.", "The formation energy is relative to N₂ molecules, H₂ molecules, ferromagnetic fcc Ni, graphite and Cl₂ molecules.", "Our list of phases has no other structure of this formula, so none was compared.", "Without a U, the gap in r²SCAN+rVV10 of a compound with moments on an open d shell can be several times too narrow.", "r²SCAN+rVV10 can choose the wrong magnetic order, or give one to a crystal that really has none."], "caution": "Some of these results are doubtful; see the notes after them.", "values": {"formation_energy_eV_per_atom": -0.206, "energy_above_hull_meV_per_atom": 139, "cohesive_energy_eV_per_atom": 4.68, "band_gap_eV": 2.57, "gap_is_direct": false, "least_direct_gap_eV": 2.95, "density_g_per_cm3": 1.67, "volume_Å3_per_atom": 9.81, "magnetic_order": "ferromagnetic", "kind_of_order_is_decided_in_this_method": false, "net_moment_μB_per_formula_unit": 2.0, "covalent_groups_of_non_metals_per_formula_unit": {"C6H8N2": 2}, "dimensions_of_bonding": 0, "is_polar": false, "nearest_neighbours_Å": {"N–H": 1.02, "H–C": 1.08, "C–C": 1.39, "N–Ni": 2.08, "H–Cl": 2.22}, "neighbours": {"N1 and N2": "2 H at 1.02 to 1.03 Å (108 to 109° apart), 1 C at 1.43 Å and 1 Ni at 2.08 Å (C–N–Ni 107°)", "H1 and H2": "1 N at 1.03 Å, facing 1 Cl at 2.22 to 2.24 Å (N–H···Cl 163 to 164°)", "H3": "1 N at 1.02 Å, with 1 Cl to the side at 2.70 Å (N–H···Cl 109°)", "H4": "1 N at 1.02 Å, facing 1 Cl at 2.63 Å (N–H···Cl 111°)", "H5, H6, H7 and H8": "1 C at 1.08 to 1.09 Å", "Ni": "4 N at 2.08 Å and 2 Cl at 2.44 Å [NiN₄Cl₂ octahedron, angles 81 to 99°]", "C1 and C2": "2 C at 1.39 to 1.40 Å and 1 N at 1.43 Å", "C3, C4, C5 and C6": "1 H at 1.08 to 1.09 Å and 2 C at 1.39 Å (C–C–C 120°)", "Cl": "2 H at 2.22 and 2.24 Å (bonded to other atoms) and 1 Ni at 2.44 Å"}, "lowest_mixture_of_other_formulas": [{"formula": "Ni(NH3)4Cl2·4NH3", "space_group": "P2_1/c", "share_of_atoms": 0.333, "formation_energy_eV_per_atom": -0.479, "structure_is_by_analogy": true}, {"formula": "C", "share_of_atoms": 0.324}, {"formula": "NH4Cl", "space_group": "P-43m", "share_of_atoms": 0.229, "formation_energy_eV_per_atom": -0.706, "structure_is_from": "the Materials Project"}, {"formula": "CH4", "space_group": "I-43m", "share_of_atoms": 0.095, "formation_energy_eV_per_atom": -0.258, "structure_is_from": "the Materials Project"}, {"formula": "Ni", "share_of_atoms": 0.019}], "energy_above_that_mixture_meV_per_atom": 139}, "structure": {"cell": {"a": 11.371, "b": 5.626, "c": 11.797, "beta": 114.54}, "sites": [["N", "4e", 0.1425, 0.1445, 0.1604], ["N", "4e", 0.159, 0.6772, 0.497], ["H", "4e", 0.1119, 0.1926, 0.2277], ["H", "4e", 0.1367, 0.6596, 0.9546], ["H", "4e", 0.1686, 0.2954, 0.1291], ["H", "4e", 0.1865, 0.5668, 0.444], ["H", "4e", 0.3146, 0.0813, 0.3974], ["H", "4e", 0.3453, 0.0116, 0.601], ["H", "4e", 0.473, 0.7492, 0.4754], ["H", "4e", 0.4876, 0.0484, 0.8248], ["Ni", "2a", 0, 0, 0], ["C", "4e", 0.2439, 0.5273, 0.7076], ["C", "4e", 0.2519, 0.695, 0.6232], ["C", "4e", 0.3244, 0.5476, 0.8335], ["C", "4e", 0.34, 0.619, 0.1664], ["C", "4e", 0.4118, 0.7649, 0.3765], ["C", "4e", 0.4198, 0.598, 0.293], ["Cl", "4e", 0.0402, 0.1847, 0.3784]], "relaxed_in": "r²SCAN+rVV10", "before_relaxation": {"source": "a measured one from the Crystallography Open Database", "space_group": "P2_1/c", "cell": {"a": 11.247, "b": 5.903, "c": 12.089, "beta": 115.14}, "sites": [["N", "4e", 0.1452, 0.1126, 0.1661], ["N", "4e", 0.1541, 0.7001, 0.504], ["H", "4e", 0.1193, 0.149, 0.2217], ["H", "4e", 0.1303, 0.67, 0.9678], ["H", "4e", 0.173, 0.238, 0.1466], ["H", "4e", 0.1881, 0.623, 0.4625], ["H", "4e", 0.327, 0.0297, 0.3926], ["H", "4e", 0.3415, 0.0088, 0.6138], ["H", "4e", 0.4746, 0.726, 0.4609], ["H", "4e", 0.4829, 0.0417, 0.8219], ["Ni", "2a", 0, 0, 0], ["C", "4e", 0.2446, 0.5607, 0.7124], ["C", "4e", 0.2492, 0.7213, 0.6294], ["C", "4e", 0.3294, 0.5799, 0.836], ["C", "4e", 0.3382, 0.6, 0.1703], ["C", "4e", 0.4175, 0.7399, 0.3765], ["C", "4e", 0.4224, 0.5804, 0.294], ["Cl", "4e", 0.0696, 0.2093, 0.3954]]}}, "measured": ["Measured at 90 K: a = 11.247 Å, b = 5.903 Å, c = 12.089 Å and β = 115.14° (Inorganic Chemistry, 2012; COD 4329157). The relaxed volume is 5.5% smaller. In the measured cell, the relaxed fractional coordinates put the farthest atom 0.40 Å from its measured place."], "notes_on_the_results": {"notes": ["DFT reaches this structure both by itself and after a learned potential has taken the relaxation's first steps. No distortion of lower symmetry was looked for, except any that an order of spins or orbitals brings, so the crystal may be unstable against one.", "The lowest orders that were compared lie within 1 meV per magnetic atom of each other, so in this method the crystal would order only below about 10 K, if at all, unless other pairs of spins couple more strongly.", "Its volume ends 6% smaller than in the measured structure from which it began. The calculation leaves out thermal and zero-point expansion.", "The strongest bonds, judged by their lengths, form separate NiC₁₂N₄H₁₆Cl₂ groups, and the shortest contact between those is H–Cl at 2.22 Å. Between atoms other than H it is N–Cl at 3.22 Å.", "The magnetic order is undecided, since the lowest states are too close to rank with confidence.", "The gap depends on the order: in r²SCAN+rVV10 and on the same k-points, another state, with opposed spins and no net moment, has a gap that is 0.07 eV wider.", "The band gap runs from the top of the valence bands at Γ in the majority spin to the bottom of the conduction bands at the zone-boundary point k = (0.5, 0, 0) in the other. The least direct gap within one spin lies at Γ. Here k is in the reciprocal axes of the conventional cell."]}, "run_times": {"relaxation_and_ground_state": ["The learned potential PET-OMat, first guess at the structure, which DFT may not use (70 atoms): 32 s on 4 vCPUs (AMD EPYC).", "r²SCAN+rVV10 single point, 11 runs: from 8 s to 26 s (both of those: 70 atoms, 12 k-points, spin-polarised, light settings) on 16 vCPUs, summing to 3.2 min.", "r²SCAN+rVV10 relaxation, 5 runs (70 atoms, spin-polarised): from 20 s (16 k-points, 2 steps) to 75 s (12 k-points, 12 steps) on 16 vCPUs, summing to 4.0 min.", "r²SCAN+rVV10 single point with band energies, 2 runs (70 atoms, 60 k-points, spin-polarised): 32 s (bands at 10 k-points) and 52 s (bands at 48 k-points) on 16 vCPUs (AMD EPYC).", "Together these used 2.3 vCPU-hours."]}}